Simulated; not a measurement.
{"formula": "Na4SeS", "space_group": "P4/mmm", "property": "electric field gradients and quadrupole couplings", "method": {"name": "r²SCAN", "program": "dft", "known_error": "In our tests on 74 crystals, 83 quadrupole couplings of various elements lay typically 10% from the measured ones, and within 25% four times in five, though small ones can be far off."}, "notes": ["The gradients are for atoms at rest. Vzz is the tensor's principal value of largest size. A coupling is the size of eQVzz/h, for the isotope's tabulated quadrupole moment Q (Stone, IAEA, INDC(NDS)-0833, 2021).", "The remaining notes are on the crystal's structure and ground state.", "The gap in r²SCAN is typically 20 to 30% too narrow, by our tests."], "caution": "Some of these results are doubtful; see the notes after them.", "values": {"sites": {"Na": {"Vzz_1e21_V_per_m2": 0.085, "asymmetry": 1.0, "isotope": "23Na", "quadrupole_coupling_size_MHz": 0.213, "highest_NQR_line_MHz": 0.123}, "Se": {"Vzz_1e21_V_per_m2": 1.57, "asymmetry": 0.0}, "S": {"Vzz_1e21_V_per_m2": -0.64, "asymmetry": 0.0, "isotope": "33S", "quadrupole_coupling_size_MHz": 1.08, "highest_NQR_line_MHz": 0.538}}}, "structure": {"cell": {"a": 4.698, "c": 6.656}, "sites": [["Na", "4i", 0, 0.5, 0.257], ["Se", "1a", 0, 0, 0], ["S", "1d", 0.5, 0.5, 0.5]], "relaxed_in": "r²SCAN", "starting_structure": "a calculated one from the Materials Project"}, "ground_state": {"method": "r²SCAN", "program": "dft", "energy_above_hull_meV_per_atom": 4, "magnetic_order": "none"}, "notes_on_the_results": {"notes": ["Where the asymmetry is near 1, Vzz's sign and axis say little."]}, "run_times": {"this_property": ["r²SCAN single point with electric field gradients (6 atoms, 256 k-points): 9 s on 4 vCPUs (Intel Xeon)."]}}